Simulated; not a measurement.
{"formula": "FePS", "space_group": "Pmn2_1", "property": "orbital make-up of the electronic states", "method": {"name": "r²SCAN, with Löwdin's projections of the states", "program": "our DFT code", "known_error": "In our tests on 61 crystals, our DFT code and VASP agreed within 0.05 eV on a centre and 1 point on a share nine times in ten, but another choice of orbitals often changes a share by 10 to 60% of itself, and typically moves a centre by 0.1 eV, or by 0.3 for an early metal's d and 0.7 for a metal's p."}, "notes": ["Our DFT code projects the states on free atoms' orbitals, made orthogonal by Löwdin's method, and our own script averages over energy, so counts and shares are approximate.", "A shell's centre is the mean energy of the middle 80% of its filled states, over all its element's atoms, and its marks are the means around their 10% and 90% points. Its count includes its share of the bonds, so a formally empty shell has one too.", "Energies are from the Fermi level, and states are counted down to −12 eV, or −17 for P 3p and S 3p. A shell may have gaps between its marks, so its centre is a mean and needn't be a level. Weight in a distant band can pull a mark far out, and the centre too.", "Densities of states are of both spins, and are converged to about 5%, except beside narrow peaks and in dips. Those at the Fermi level are averaged over about 0.1 eV, so beside a steep edge they take in its tail.", "The rest of the states lies in shells that aren't named, such as most elements' outer s, or in no orbital, as between the atoms. Most metals' empty p shells aren't projected on, so their neighbours' counts and shares take in part of that weight.", "The remaining notes are on the crystal's structure and ground state.", "r²SCAN can give a metal moments that are too large, or that the real one lacks, and can choose the wrong order."], "values": {"filled_shells": {"Fe 3d": {"electrons_per_atom": 6.9, "centre_eV": -2.26, "lower_mark_eV": -5.1, "upper_mark_eV": -0.9}, "P 3p": {"electrons_per_atom": 3.4, "centre_eV": -4.29, "lower_mark_eV": -9.1, "upper_mark_eV": -1.7}, "S 3p": {"electrons_per_atom": 4.4, "centre_eV": -5.01, "lower_mark_eV": -8.4, "upper_mark_eV": -2.0}}, "states_at_the_fermi_level_per_eV_per_atom": 0.12, "mean_states_per_eV_per_atom_in_ranges_from_the_fermi_level": {"−1.5 to 0 eV": 0.65, "−0.3 to 0 eV": 0.13, "0 to 0.3 eV": 0.12, "0 to 1.5 eV": 0.32}, "shares_at_the_fermi_level_percent": {"Fe 3d": 45, "S 3p": 37, "P 3p": 14, "the rest": 4}, "states_at_the_fermi_level_per_eV_per_atom_of_its_element": {"Fe 3d": 0.17, "P 3p": 0.053, "S 3p": 0.14}}, "structure": {"cell": {"a": 3.138, "b": 5.537, "c": 4.639}, "sites": [["Fe", "2a", 0, 0.2495, 0], ["P", "2a", 0, 0.6191, 0.1867], ["S", "2a", 0, 0.8722, 0.8239]], "relaxed_in": "r²SCAN", "starting_structure": "a calculated one from the Open Quantum Materials Database"}, "ground_state": {"method": "r²SCAN", "program": "our DFT code", "energy_above_hull_meV_per_atom": 20, "magnetic_order": "antiferromagnetic"}, "notes_on_the_results": {"notes": ["Within 1.5 eV of the Fermi level the density of states, per eV and atom and averaged over about 0.1 eV, is highest (1.39) at −1.10 eV. It stays above half of that from −2.18 to −0.83 eV, which reaches beyond those 1.5 eV. Within 1.5 eV of the Fermi level it is lowest (0.12) at −0.05 eV.", "The remaining notes are on the crystal's structure and ground state.", "The crystal lies 20 meV per atom above another structure of this formula, one from our own calculations in space group P2_1/c."]}, "run_times": {"this_property": ["Our DFT code, r²SCAN single point with density of states (12 atoms, 352 k-points, 1,764-point k-mesh for the density of states, spin-polarised): 1.7 min on 16 vCPUs (AMD EPYC)."]}}